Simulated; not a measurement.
{"formula": "Ba3Ga2Si3", "space_group": "Cmcm", "property": "relaxed structure and formation energy", "method": {"name": "r²SCAN", "program": "dft", "known_error": "On alloys and other crystals with few anions or none in our tests, it missed measured formation enthalpies by 0.05 eV per atom and volumes by 1.5% on average. Its competing phases and elements may have used any of our builds. Put on one zero, their energies agreed within 0.13 meV per atom in nine of ten, but about one magnetic run in fifty ended in another state."}, "notes": ["The hull is built from a list of measured and predicted phases of these elements, in the same method. Most of those were relaxed by a learned potential and then loosely by DFT, which in a few left the potential's cell as it was.", "The states at the Fermi level are averaged over about 0.1 eV.", "A label such as Ba1 counts that element's sites, in the structure's order.", "The formation energy is relative to bcc Ba, α-Ga and diamond Si.", "Our list of phases has no other structure of this formula, so none was compared."], "structure": {"cell": {"a": 4.314, "b": 12.512, "c": 16.48}, "sites": [["Ba", "4c", 0, 0.0072, 0.25], ["Ba", "8f", 0, 0.333, 0.0943], ["Ga", "8f", 0, 0.3799, 0.6168], ["Si", "4c", 0, 0.7219, 0.25], ["Si", "8f", 0, 0.0644, 0.0521]], "relaxed_in": "r²SCAN", "before_relaxation": {"source": "a calculated one from the Alexandria database", "space_group": "Cmcm", "cell": {"a": 4.368, "b": 12.526, "c": 16.553}, "sites": [["Ba", "4c", 0, 0.0113, 0.25], ["Ba", "8f", 0, 0.3345, 0.0944], ["Ga", "8f", 0, 0.3771, 0.6165], ["Si", "4c", 0, 0.7262, 0.25], ["Si", "8f", 0, 0.0656, 0.0515]]}}, "values": {"formation_energy_eV_per_atom": -0.451, "energy_above_hull_meV_per_atom": 98, "cohesive_energy_eV_per_atom": 3.68, "band_gap_eV": 0.0, "states_at_fermi_level_per_eV_per_atom": 0.49, "unenhanced_sommerfeld_coefficient_mJ_per_K2_per_mol_of_atoms": 1.14, "density_g_per_cm3": 4.75, "volume_Å3_per_atom": 27.8, "magnetic_order": "none", "dimensions_of_bonding": 3, "is_polar": false, "nearest_neighbours_Å": {"Si–Si": 2.35, "Ga–Si": 2.51, "Ba–Si": 3.34}, "neighbours": {"Ba1": "5 Si (2 at 3.34, 2 at 3.45 and 1 at 3.57 Å), 4 Ga at 3.39 Å and 4 Ba at 4.00 Å", "Ba2": "7 Si at 3.43 to 3.68 Å, 4 Ga (2 at 3.45, 1 at 3.53 and 1 at 3.61 Å) and 6 Ba (2 at 4.00, 2 at 4.31 and 2 at 4.32 Å)", "Ga": "3 Si (2 at 2.51 and 1 at 2.54 Å) and 6 Ba at 3.39 to 3.61 Å", "Si1": "2 Ga at 2.54 Å (120° apart) and 7 Ba (2 at 3.45, 1 at 3.57 and 4 at 3.63 Å)", "Si2": "1 Si at 2.35 Å, 2 Ga at 2.51 Å and 6 Ba at 3.34 to 3.68 Å"}, "lowest_mixture_of_other_formulas": [{"formula": "Ba4Ga5Si3", "space_group": "Fmm2", "share_of_atoms": 0.6, "formation_energy_eV_per_atom": -0.572, "structure_is_from": "our own calculations"}, {"formula": "Ba3Si4", "space_group": "P4_2/mnm", "share_of_atoms": 0.35, "formation_energy_eV_per_atom": -0.513, "structure_is_from": "the Materials Project"}, {"formula": "BaSi", "space_group": "Cmcm", "share_of_atoms": 0.05, "formation_energy_eV_per_atom": -0.531, "structure_is_from": "the Materials Project"}], "energy_above_that_mixture_meV_per_atom": 98}, "notes_on_the_results": {"notes": ["DFT reaches this structure both by itself and after a learned potential has taken the relaxation's first steps. No distortion of lower symmetry was looked for, except any that an order of spins or orbitals brings, so the crystal may be unstable against one.", "No moments survive from a start with parallel spins."]}, "run_times": {"relaxation_and_ground_state": ["The learned potential PET-MAD, first guess at the structure, which DFT may not use (16 atoms): 19 s on 4 vCPUs (AMD EPYC).", "r²SCAN single point, 3 runs (16 atoms): from 9 s (96 k-points, light settings) to 21 s (24 k-points, spin-polarised) on 4 vCPUs (AMD EPYC), summing to 50 s.", "r²SCAN single point, 2 runs (16 atoms): 8 s (96 k-points, spin-polarised, light settings) and 16 s (192 k-points) on 16 vCPUs.", "r²SCAN relaxation, 2 runs (16 atoms): 16 s (40 k-points, 5 steps) and 23 s (96 k-points, 7 steps) on 16 vCPUs (Intel Xeon).", "r²SCAN single point with band energies (16 atoms, 120 k-points, bands at 112 k-points): 25 s on 16 vCPUs (Intel Xeon).", "Together these used 28 vCPU-minutes."]}}